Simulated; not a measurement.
{"formula": "Y2CuAu3", "space_group": "P4mm", "property": "relaxed structure and formation energy", "method": {"name": "r²SCAN", "program": "our DFT code", "known_error": "On alloys and other crystals with few anions or none in our tests, it missed measured formation enthalpies by 0.05 eV per atom and volumes by 1.5% on average. Its competing phases and elements may have used any of our builds. Put on one zero, their energies agreed within 0.13 meV per atom in nine of ten, but about one magnetic run in fifty ended in another state."}, "notes": ["A learned potential took the relaxation's first steps, and DFT finished it. No distortion of lower symmetry was looked for, except any that an order of spins or orbitals brings, so the crystal may be unstable against one.", "The values with spin–orbit coupling rest on a further run, with no atom moved. All the others leave it out. In our tests on six compounds, our DFT code and VASP differed by 0.01 eV per atom on average in the coupling's effect on the formation energy.", "The hull is built from a list of measured and predicted phases of these elements, in the same method. Most of those were relaxed by a learned potential and then loosely by DFT, which in a few left the potential's cell as it was.", "In our tests the cohesive energies of 22 transition metals missed by 0.4 eV per atom on average, and a compound carries its elements' errors in proportion.", "The states at the Fermi level are averaged over about 0.1 eV.", "A label such as Y1 counts that element's sites, in the structure's order.", "The formation energy is relative to hcp Y (ferromagnetic in r²SCAN, unlike the real metal; the moments lower that metal by about 40 meV per Y atom), fcc Cu and fcc Au.", "Our list of phases has no other structure of this formula, so none was compared."], "structure": {"cell": {"a": 3.684, "c": 8.908}, "sites": [["Y", "1a", 0, 0, 0], ["Y", "1b", 0.5, 0.5, 0.4967], ["Cu", "1a", 0, 0, 0.3265], ["Au", "1a", 0, 0, 0.6529], ["Au", "1b", 0.5, 0.5, 0.1747], ["Au", "1b", 0.5, 0.5, 0.8341]], "relaxed_in": "r²SCAN", "before_relaxation": {"source": "a calculated one from the Open Quantum Materials Database", "space_group": "P4mm", "cell": {"a": 3.707, "c": 8.998}, "sites": [["Y", "1a", 0, 0, 0], ["Y", "1b", 0.5, 0.5, 0.4958], ["Cu", "1a", 0, 0, 0.327], ["Au", "1a", 0, 0, 0.6538], ["Au", "1b", 0.5, 0.5, 0.1732], ["Au", "1b", 0.5, 0.5, 0.8336]]}}, "values": {"formation_energy_eV_per_atom": -0.731, "energy_above_hull_meV_per_atom": 55, "cohesive_energy_eV_per_atom": 4.46, "band_gap_eV": 0.0, "states_at_fermi_level_per_eV_per_atom": 0.36, "unenhanced_sommerfeld_coefficient_mJ_per_K2_per_mol_of_atoms": 0.85, "density_g_per_cm3": 11.43, "volume_Å3_per_atom": 20.15, "magnetic_order": "none", "formation_energy_with_spin_orbit_eV_per_atom": -0.742, "band_gap_with_spin_orbit_eV": 0.0, "states_at_fermi_level_with_spin_orbit_per_eV_per_atom": 0.35, "dimensions_of_bonding": 3, "is_polar": true, "nearest_neighbours_Å": {"Y–Au": 2.87, "Cu–Au": 2.91, "Y–Cu": 2.91}, "neighbours": {"Y1": "1 Cu at 2.91 Å, 9 Au (4 at 2.99, 4 at 3.03 and 1 at 3.09 Å) and 4 Y at 3.68 Å", "Y2": "6 Au (1 at 2.87, 4 at 2.95 and 1 at 3.01 Å), 4 Cu at 3.01 Å and 4 Y at 3.68 Å", "Cu": "5 Au (1 at 2.91 and 4 at 2.94 Å) and 5 Y (1 at 2.91 and 4 at 3.01 Å)", "Au1": "1 Cu at 2.91 Å, 5 Y (4 at 2.95 and 1 at 3.09 Å) and 4 Au at 3.06 Å", "Au2": "5 Y (1 at 2.87 and 4 at 3.03 Å), 4 Cu at 2.94 Å and 1 Au at 3.03 Å", "Au3": "5 Y (4 at 2.99 and 1 at 3.01 Å) and 5 Au (1 at 3.03 and 4 at 3.06 Å)"}, "shortest_distances_of_other_pairs_Å": {"Cu–Cu": 3.68}, "lowest_mixture_of_other_formulas": [{"formula": "Y7Au10", "space_group": "Cmce", "share_of_atoms": 0.531, "formation_energy_eV_per_atom": -0.939, "structure_is_by_analogy": true}, {"formula": "YCu4Au", "space_group": "F-43m", "share_of_atoms": 0.25, "formation_energy_eV_per_atom": -0.343, "structure_is_by_analogy": true}, {"formula": "YAu2", "space_group": "I4/mmm", "share_of_atoms": 0.219, "formation_energy_eV_per_atom": -0.919, "structure_is_from": "the Materials Project"}], "energy_above_that_mixture_meV_per_atom": 55}, "notes_on_the_results": {"notes": ["No lower state came from starting with parallel spins."]}, "run_times": {"relaxation_and_ground_state": ["The learned potential PET-MAD, first guess at the structure, which DFT may not use (6 atoms): 10 s on 4 vCPUs (Intel Xeon).", "Our DFT code, r²SCAN single point, 5 runs (6 atoms): from 10 s (256 k-points, light settings) to 21 s (726 k-points) on 4 vCPUs (AMD EPYC), summing to 71 s.", "Our DFT code, r²SCAN relaxation (6 atoms, 294 k-points, 4 steps): 15 s on 4 vCPUs (AMD EPYC).", "Our DFT code, r²SCAN single point with band energies (6 atoms, 384 k-points, bands at 178 k-points): 21 s on 4 vCPUs (AMD EPYC).", "Our DFT code, r²SCAN single point with density of states (6 atoms, 144 k-points, 1,152-point k-mesh for the density of states): 16 s on 4 vCPUs (AMD EPYC).", "Our DFT code, r²SCAN+SOC single point with density of states (6 atoms, 144 k-points, 1,152-point k-mesh for the density of states): 21 s on 16 vCPUs (AMD EPYC).", "Together these used 14 vCPU-minutes."]}}